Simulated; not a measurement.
{"formula": "MnCoP2", "space_group": "Pmn2_1", "property": "orbital make-up of the electronic states", "method": {"name": "r²SCAN, with Löwdin's projections of the states", "program": "our DFT code", "known_error": "In our tests on 61 crystals, our DFT code and VASP agreed within 0.05 eV on a centre and 1 point on a share nine times in ten, but another choice of orbitals often changes a share by 10 to 60% of itself, and typically moves a centre by 0.1 eV, or by 0.3 for an early metal's d and 0.7 for a metal's p."}, "notes": ["Our DFT code projects the states on free atoms' orbitals, made orthogonal by Löwdin's method, and our own script averages over energy, so counts and shares are approximate.", "A shell's centre is the mean energy of the middle 80% of its filled states, over all its element's atoms, and its marks are the means around their 10% and 90% points. Its count includes its share of the bonds, so a formally empty shell has one too.", "Energies are from the Fermi level, and states are counted down to −12 eV, or −17 for P 3p. A shell may have gaps between its marks, so its centre is a mean and needn't be a level. Weight in a distant band can pull a mark far out, and the centre too.", "Densities of states are of both spins, and are converged to about 5%, except beside narrow peaks and in dips. Those at the Fermi level are averaged over about 0.1 eV, so beside a steep edge they take in its tail.", "The rest of the states lies in shells that aren't named, such as most elements' outer s, or in no orbital, as between the atoms. Most metals' empty p shells aren't projected on, so their neighbours' counts and shares take in part of that weight.", "The remaining notes are on the crystal's structure and ground state.", "r²SCAN puts the magnetic metals Cr, Fe and Co too low in energy beside many of their compounds, so one that has been made can seem unstable, most of all where that element is among its competing phases.", "r²SCAN can give a metal moments that are too large, or that the real one lacks, and can choose the wrong order."], "caution": "The crystal's structure or ground state is in some doubt; see the notes after the results.", "structure": {"cell": {"a": 3.224, "b": 5.102, "c": 5.672}, "sites": [["Mn", "2a", 0, 0.2464, 0], ["Co", "2a", 0, 0.7515, 0.1024], ["P", "2a", 0, 0.0625, 0.3789], ["P", "2a", 0, 0.5532, 0.7255]], "relaxed_in": "r²SCAN", "starting_structure": "a calculated one from the Open Quantum Materials Database"}, "values": {"filled_shells": {"Mn 3d": {"electrons_per_atom": 6.0, "centre_eV": -2.47, "lower_mark_eV": -5.4, "upper_mark_eV": -0.5}, "Co 3d": {"electrons_per_atom": 8.0, "centre_eV": -2.33, "lower_mark_eV": -4.9, "upper_mark_eV": -0.7}, "P 3p": {"electrons_per_atom": 3.6, "centre_eV": -4.98, "lower_mark_eV": -8.3, "upper_mark_eV": -2.3}}, "states_at_the_fermi_level_per_eV_per_atom": 0.62, "mean_states_per_eV_per_atom_in_ranges_from_the_fermi_level": {"−1.5 to 0 eV": 0.87, "−0.3 to 0 eV": 0.76, "0 to 0.3 eV": 0.4, "0 to 1.5 eV": 0.44}, "shares_at_the_fermi_level_percent": {"Mn 3d": 53, "Co 3d": 29, "P 3p": 10, "the rest": 8}, "states_at_the_fermi_level_per_eV_per_atom_of_its_element": {"Mn 3d": 1.29, "Co 3d": 0.72, "P 3p": 0.12}}, "ground_state": {"method": "r²SCAN", "program": "our DFT code", "energy_above_hull_meV_per_atom": 69, "magnetic_order": "antiferromagnetic"}, "notes_on_the_results": {"notes": ["Within 1.5 eV of the Fermi level the density of states, per eV and atom and averaged over about 0.1 eV, is highest (1.39) at −1.10 eV. Within 1.5 eV of the Fermi level it is lowest (0.19) at +0.50 eV.", "The remaining notes are on the crystal's structure and ground state.", "Another structure of this formula, one from the Materials Project in space group Pmc2_1, lies 13 meV per atom below the crystal."]}, "run_times": {"this_property": ["Our DFT code, r²SCAN single point with density of states (16 atoms, 264 k-points, 1,680-point k-mesh for the density of states, spin-polarised): 4.0 min on 16 vCPUs (Intel Xeon)."]}}